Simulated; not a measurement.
{"formula": "Ag2Zn4Al", "space_group": "R-3m", "property": "electric field gradients and quadrupole couplings", "method": {"name": "r²SCAN", "program": "dft", "known_error": "In our tests on 74 crystals, 83 quadrupole couplings of various elements lay typically 10% from the measured ones, and within 25% four times in five, though small ones can be far off."}, "notes": ["The gradients are for atoms at rest. Vzz is the tensor's principal value of largest size. A coupling is the size of eQVzz/h, for the isotope's tabulated quadrupole moment Q (Stone, IAEA, INDC(NDS)-0833, 2021). A site's number counts its element's sites in the structure's order."], "caution": "Some of these results are doubtful; see the notes after them.", "values": {"sites": {"Ag": {"Vzz_1e21_V_per_m2": 4.34, "asymmetry": 0.0}, "Zn1": {"Vzz_1e21_V_per_m2": -1.16, "asymmetry": 0.0, "isotope": "67Zn", "quadrupole_coupling_size_MHz": 3.42, "highest_NQR_line_MHz": 1.03}, "Zn2": {"Vzz_1e21_V_per_m2": -1.34, "asymmetry": 0.0, "isotope": "67Zn", "quadrupole_coupling_size_MHz": 3.95, "highest_NQR_line_MHz": 1.18}, "Al": {"Vzz_1e21_V_per_m2": 0.33, "asymmetry": 0.0, "Vzz_axis": "along c", "isotope": "27Al", "quadrupole_coupling_size_MHz": 1.16, "highest_NQR_line_MHz": 0.349}}}, "structure": {"cell": {"a": 2.811, "c": 48.61}, "sites": [["Ag", "6c", 0, 0, 0.2345], ["Zn", "6c", 0, 0, 0.1447], ["Zn", "6c", 0, 0, 0.2881], ["Al", "3a", 0, 0, 0]], "relaxed_in": "r²SCAN", "starting_structure": "a calculated one from the Alexandria database"}, "ground_state": {"method": "r²SCAN", "program": "dft", "energy_above_hull_meV_per_atom": 117, "magnetic_order": "none"}, "notes_on_the_results": {"notes": ["At Al, a coarser mesh of k-points changes the gradient by 15%.", "By Löwdin's projections, Al's p orbital along the axis of Vzz holds 1.11 electrons, and the two across it 0.79 each on average. These counts move charge from anions to cations, so they compare only between sites with like neighbours, and to about 0.03 electron. In our tests such counts followed large changes of a gradient, but not always those of about 10%.", "At Ag, Zn1 and Zn2, a coarser mesh of k-points may change the gradient by up to a quarter, or by 0.04 × 10²¹ V/m² where it is small."]}, "run_times": {"this_property": ["r²SCAN single point with electric field gradients (7 atoms, 4,096 k-points): 13 s on 16 vCPUs (AMD EPYC).", "r²SCAN single point with electric field gradients (7 atoms, 1,728 k-points): 21 s on 4 vCPUs (AMD EPYC).", "r²SCAN single point (7 atoms, 784 k-points): 13 s on 4 vCPUs (AMD EPYC).", "Together these used 5.7 vCPU-minutes."]}}